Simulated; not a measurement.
{"step": "SiH3Cl* → SiH2Cl* + H*", "face": "PtSi(011)", "about": "Part of a network of reactions for the thermal atomic layer deposition of PtSi on itself. The slab was cut from the crystal at rev-vdW-DF2's lattice (a = 5.657, b = 3.626, c = 5.967 Å), and is 8.2 Å thick, with its lowest 50% of atoms held and Si outermost. In rev-vdW-DF2 it had the lowest surface energy of 37 endings of 9 low-index faces that aren't polar, each in its smallest cell, at chemical potentials midway between those of the film's equilibria with its two neighbouring solids. In rev-vdW-DF2's tests of this slab with Cl, CO and an adatom, a finer k-mesh than the energies' moved an energy of adsorption by up to 0.02 eV (1.4%), and more held layers by 0.11 eV (9.7%), where the percentages are of those energies' mean size.", "method": "Plane-wave PAW DFT in our DFT code. rev-vdW-DF2 made the structures and vibrations, from starts that learned potentials proposed, and r²SCAN+rVV10, optB88-vdW and RPBE are single points on those structures. optB88-vdW is close kin to rev-vdW-DF2, so their agreement shows little, and RPBE has no dispersion, so it binds large fragments too weakly. A star marks what is adsorbed. Each fragment is alone in its cell on a clean face, where a film that grows is crowded and rough. Energies are electronic, with no zero-point energy unless they say so. The slab is Pt48Si48, with its lowest 48 atoms held, in a cell of 1.58 nm² by 25 Å, with a dipole correction. Its k-mesh is 2×2 shifted for structures and 2×2 shifted for energies, which are extrapolated from a Gaussian smearing of 0.2 eV. Each energy had a search for lower electronic states. rev-vdW-DF2's also tested for a magnet, and the other methods have spin only where it found one. Wavenumbers are with the slab held still, so by the reduced mass the stretch of a bond to one of its atoms is too low, by up to about half where that atom is much the lighter. Reactants and products are each at their lowest found, and apart, from runs that aren't among those timed here. For a metal complex that any cycle doses, a whole silane, H2, O2, O3 and N2O, that is only among the forms in which it lands from the gas. Free molecules and solids were relaxed in rev-vdW-DF2 too, in cells and meshes of their own, and each method has one cutoff for them and the slab. Atoms count as bonded within 1.22 times the sum of their covalent radii plus 0.1 Å, and hollows of different stacking aren't told apart.", "search": "The learned potential PET-MAD began 18 scans and 40 guesses with the bonds half made, and refined the lowest, which it also tried at 24 other places. Another learned potential climbed from 32 copies of the lowest tops. DFT tried 4 of the lowest paths, and a lower one may exist. Moves between sites and conformers are taken to be faster than the step. One calculator jumped between all these structures, which is the likely cause of any warning on its trajectory's energy.", "known_errors": ["Against 15 barriers of small molecules on Ru, Rh, Ir and NiAl, derived from measurements (three are those of functionals that match molecular beams, one of them RPBE), the mean absolute error was 0.41 eV (46% of the mean size) in rev-vdW-DF2, 0.50 (55%) in r²SCAN+rVV10, 0.35 (39%) in optB88-vdW and 0.16 (18%) in RPBE. On average rev-vdW-DF2 put the 7 from the gas 0.56 eV (77%) too low, the 5 splittings on the surface 0.29 eV (31%) too low and the 3 recombinations 0.28 eV (22%) too high. In rev-vdW-DF2, 29 differences between them of over 0.2 eV (0.87 on average) were 58% off, and 86% had the right sign. So rev-vdW-DF2 missed our pass mark (0.2 eV and 25%, with differences under 50% off and 85% right in sign). RPBE met it. Trends between faces are barely tested. No measured case had a halogen, a precursor or a large ligand, or was on Mo or a silicide.", "A random 162 steps were searched again on PET-MAD alone, about three times as hard and from another seed. In rev-vdW-DF2 its top was over 0.1 eV lower (about 14% of a typical barrier) in 24, and that much higher in 11. Only 10 of the lower ones were converged saddles that lead to the products, and those were at most 0.5 eV lower.", "As a test of the program alone, VASP made r²SCAN+rVV10 single points on the same structures for 1099 steps of smaller fragments without spin. Its barriers differed from our DFT code's by a mean 0.004 eV (0.6% of their mean size), and by at most 0.03."], "outcome": "The top is a saddle that was converged on DFT's forces, with a negative curvature along its mode. DFT relaxations from its two sides gave the structures before and after it. Those could stop at 0.05 eV/Å, so either may be a shelf and no true minimum.", "top_above_the_reactants_eV": {"rev-vdW-DF2": 0.33, "r²SCAN+rVV10": 0.29, "optB88-vdW": 0.4, "RPBE": 0.37, "range": "0.11 eV, 32% of their mean size (0.11 eV without RPBE)"}, "top_above_the_free_molecule_eV": {"rev-vdW-DF2": 0.01, "r²SCAN+rVV10": -0.06, "optB88-vdW": 0.0, "RPBE": 0.56, "range": "0.62 eV, 394% of their mean size (0.07 eV without RPBE)", "signs": "differ, but only by RPBE's"}, "reaction_energy_eV": {"rev-vdW-DF2": -1.31, "r²SCAN+rVV10": -1.59, "optB88-vdW": -1.24, "RPBE": -1.35, "range": "0.35 eV, 26% of their mean size (0.35 eV without RPBE)", "signs": "agree"}, "rates": {"about": "By transition-state theory, at kT/h over the highest in free energy of the top and the two sides, with no tunnelling, diffusion or count of equivalent paths. Where two fragments meet, a constant is per site, and is to be multiplied by both coverages. The adsorbate's atoms vibrate harmonically on a rigid slab, with imaginary modes and those under 50 cm⁻¹ raised to that, which understates the entropy of what is loosely bound.", "°C": [200, 300, 400], "forward": {"rev-vdW-DF2_zero_point_change_to_the_top_eV": -0.06, "rev-vdW-DF2_prefactor_over_the_top_at_300_°C_per_s": "3.0e+11", "log10_rate_constant_per_s": {"rev-vdW-DF2": [8.6, 9.1, 9.5], "r²SCAN+rVV10": [9.1, 9.5, 9.8], "optB88-vdW": [7.9, 8.5, 8.9], "RPBE": [8.2, 8.8, 9.2], "range": [1.2, 1.0, 0.9], "range_without_RPBE": [1.2, 1.0, 0.9]}}, "backward": {"rev-vdW-DF2_zero_point_change_to_the_top_eV": -0.06, "rev-vdW-DF2_prefactor_over_the_top_at_300_°C_per_s": "3.8e+12", "log10_rate_constant_per_s": {"rev-vdW-DF2": [-4.3, -1.3, 0.8], "r²SCAN+rVV10": [-6.9, -3.4, -1.0], "optB88-vdW": [-4.3, -1.3, 0.8], "RPBE": [-5.2, -2.1, 0.1], "range": [2.6, 2.1, 1.8], "range_without_RPBE": [2.6, 2.1, 1.8]}}, "from_the_gas": {"about": "Of an ideal gas that is trapped at every collision, and then either leaves or takes this step, on 15 sites a nm².", "collisions_per_site_and_s_at_10_Pa": [9900.0, 9000.0, 8300.0], "log10_chance_per_collision": {"rev-vdW-DF2": [-3.5, -3.4, -3.2], "r²SCAN+rVV10": [-2.7, -2.7, -2.7], "optB88-vdW": [-3.4, -3.3, -3.2], "RPBE": [-9.2, -8.1, -7.3], "range": [6.5, 5.4, 4.6], "range_without_RPBE": [0.8, 0.7, 0.5]}}}, "in_rev-vdW-DF2": {"apart": {"SiH3Cl*": "no bond to the slab", "H*": "H to 1 Si", "SiH2Cl*": "Si to 1 Si"}, "along_the_path": {"before": {"eV_against_the_top_on_the_structures_mesh": -0.33, "parting_Si1–H4_Å": 1.49, "bonded": "no bond to the slab"}, "top": {"eV_against_the_top_on_the_structures_mesh": 0.0, "parting_Si1–H4_Å": 1.63, "bonded": "Si to 1 Si; H to 1 Si"}, "after": {"eV_against_the_top_on_the_structures_mesh": -1.58, "parting_Si1–H4_Å": 4.02, "bonded": "Si to 1 Si; H to 1 Si"}}, "at_the_top": {"bonds_to_the_slab_Å": {"Si1–Si(s)": [2.79], "H4–Si(s)": [1.88]}, "own_bonds_Å": {"Si1–H2": 1.5, "Si1–H3": 1.49, "Si1–H4": 1.63, "Si1–Cl5": 2.11}, "bader_charge_e": -0.19, "bader_charges_e": {"Si1": 2.38, "H2": -0.64, "H3": -0.63, "H4": -0.55, "Cl5": -0.75}, "work_function_eV": {"clean": 5.07, "with_it": 5.24}, "largest_move_of_a_slab_atom_Å": 0.16, "wavenumbers_cm-1": "157i 24 43 94 145 311 439 648 670 778 811 919 1240 2104 2155", "structure_Å": "Si1 0.00 0.00 2.25; H2 -1.44 -0.06 1.87; H3 0.26 -0.84 3.45; H4 1.43 0.12 1.48; Cl5 0.12 2.03 2.84; Si(s) 0.12 -1.70 0.04; Si(s) 2.43 0.71 0.01"}}, "notes": ["SiH3Cl* is taken as it lands from the gas, with no full bond from its Si to the slab. A form with one may be much lower, and may be the one in which it lands on another face.", "In RPBE the reactant lies above the free molecule at this structure, so that method's rates here mean little."], "run_times": ["a search for a fragment's poses with the learned potential PET-MAD (101 atoms): 316 s on 16 vCPUs (Intel Xeon).", "a search for a step's saddles with the learned potential PET-MAD (101 atoms): 1,327 s on 16 vCPUs (Intel Xeon).", "rev-vdW-DF2 search for a saddle and its ends in our DFT code, with the learned potential PET-MAD choosing the steps, 2 runs (101 atoms): 552 to 6,835 s each on 16 vCPUs (AMD EPYC, Intel Xeon).", "rev-vdW-DF2 relaxation of a slab in our DFT code (96 atoms): 43 s on 16 vCPUs (AMD EPYC).", "rev-vdW-DF2 single point on a slab in our DFT code, with a search for lower electronic states, 3 runs (96 to 101 atoms): 25 to 295 s each on 16 vCPUs (AMD EPYC).", "r²SCAN+rVV10 single point on a slab in our DFT code, with a search for lower electronic states, 2 runs (96 to 101 atoms): 137 to 314 s each on 16 vCPUs (AMD EPYC, Intel Xeon).", "optB88-vdW single point on a slab in our DFT code, with a search for lower electronic states, 2 runs (96 to 101 atoms): 42 to 231 s each on 16 vCPUs (AMD EPYC, Intel Xeon).", "RPBE single point on a slab in our DFT code, with a search for lower electronic states, 2 runs (96 to 101 atoms): 25 to 56 s each on 16 vCPUs (AMD EPYC, Intel Xeon).", "searches for saddles and their ends with a learned potential, and not DFT (101 atoms): 6 s on one shared H100.", "rev-vdW-DF2 force constants of an adsorbate by finite differences in our DFT code (101 atoms): 483 s on 16 vCPUs (AMD EPYC)."]}